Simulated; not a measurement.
{"formula": "CoIn4", "space_group": "Im-3m", "property": "plasma frequency and Fermi velocity", "method": {"name": "r²SCAN", "program": "The DFT code and BoltzTraP2 26.3.1", "known_error": "In our tests on 28 metals, its plasma frequencies missed the measured ones by 13% in the median and were mostly too high, most of all in the magnets Fe and FeSn, at 1.7 and 2.6 times the measured."}, "notes": ["BoltzTraP2 interpolated the bands from 455 irreducible k-points. The sums over the Fermi surface are at 300 K, without spin–orbit coupling. The plasma frequency is Drude's, unscreened. All electrons are taken to have one mean free path λ, which isn't calculated. Correlations that make electrons heavier are left out.", "These are the figures of the magnetic order that is given, and can change much with that order.", "The remaining notes are on the crystal's structure and ground state.", "r²SCAN puts the magnetic metals Cr, Fe and Co too low in energy beside many of their compounds, so one that has been made can seem unstable, most of all where that element is among its competing phases.", "r²SCAN can give a metal moments that are too large, or that the real one lacks, and can choose the wrong order."], "structure": {"cell": {"a": 6.123}, "sites": [["Co", "2a", 0, 0, 0], ["In", "8c", 0.25, 0.25, 0.25]], "relaxed_in": "r²SCAN", "starting_structure": "a calculated one from the Alexandria database"}, "values": {"plasma_frequency_eV": 6.55, "rms_fermi_velocity_1e5_m_per_s": 9.04, "resistivity_times_mean_free_path_1e-16_ohm_m2": 11.1, "spin_polarisation_of_current_percent": 56}, "ground_state": {"method": "r²SCAN", "program": "dft", "energy_above_hull_meV_per_atom": 16, "magnetic_order": "ferromagnetic"}, "notes_on_the_results": {"notes": ["The mean plasma frequency is 5.78 eV for the majority spin and 3.08 eV for the minority spin, which add in squares. In these sums the two spins have 0.22 and 0.24 states per eV and atom, with root-mean-square velocities of 11.4 and 5.94 × 10⁵ m/s. With one relaxation time, the current's spin polarisation is 56%, in favour of the majority spin."]}, "run_times": {"this_property": ["r²SCAN single point with band energies, 2 runs (5 atoms, 10×10×10 k-mesh, spin-polarised): 21 s (bands at 35 k-points) and 24 s (bands at 84 k-points) on 4 vCPUs (AMD EPYC).", "r²SCAN single point with band energies, 5 runs (5 atoms, 10×10×10 k-mesh, spin-polarised): from 8 s (bands at 165 k-points) to 30 s (bands at 455 k-points) on 16 vCPUs (AMD EPYC), summing to 78 s.", "BoltzTraP2, band interpolation and Boltzmann transport, 4 runs (5 atoms, 9 bands): from 15 s (84 irreducible k-points) to 21 s (165 irreducible k-points) on 4 vCPUs (AMD EPYC), summing to 72 s.", "Together these used 29 vCPU-minutes."]}}